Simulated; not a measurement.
{"formula": "SiC", "crystal": "4H-SiC", "space_group": "P6_3mc", "property": "how much a point defect lowers the lattice thermal conductivity", "of": {"defect": "P between the atoms", "charge": 3, "unpaired_electrons": 0, "masses_amu": {"P": 31.0}, "1e20_per_cm3_as_percent_of_the_atoms": 0.1}, "series": ["Defects between the atoms in 4H-SiC, at a charge of +3, as scatterers of heat", "P between the atoms in 4H-SiC, at each charge, as a scatterer of heat", "P between the atoms in different crystals, at a charge of +3, as a scatterer of heat"], "method": {"programs": "VASP 6.6.1 for the forces, phono3py 4.13 for three-phonon scattering and the Boltzmann equation, FourPhonon 1.3 for four-phonon scattering, and our own scripts for the sum over the three lowest branches, isotope scattering (by Tamura's formula), relaxations, force constants and T-matrix", "steps": ["The defect's spin and starting structure were taken from a separate search of ours in VASP, among several structures. ", "It was relaxed in r²SCAN in supercells of 72 and 256 sites, and from r²SCAN's structure in HSE06 and in PBEsol in 72, each at that method's own lattice constants, in a uniform background charge. Since one k-point can distort a defect in the small supercell, r²SCAN relaxed it there with 3 symmetric ones, and the force that one alone then leaves was taken out of the other two methods' relaxations. Its distances and stretching constants are given for the large supercell in r²SCAN, and for the small one in the other two.", "In each of those, force constants were calculated for the guest and its first neighbours, and for any far-moved or spin-bearing atoms and their neighbours, by moves of ±0.02 Å, with symmetry used for equivalent atoms. In r²SCAN's small supercell that was done for the nearest 13 atoms, out to about the second neighbours, and every method takes the outer ones' part from there. HSE06 and PBEsol take the change from the small supercell to the large one from r²SCAN. Further out, to about 8 Å, the change in the force constants comes from the defect's strain and the pure crystal's third-order constants.", "Each phonon's rate of scattering is the T-matrix's, which holds to all orders for one defect in an endless crystal (after Mingo and others, 2010). It's averaged over the defect's orientations, multiplied by the concentration, and added to the phonon's other rates. A rate that is given for a frequency is a weighted mean over the phonons within about 12% of it, each scaled to it as the fourth power (or within about 20% and as the square, for the pure crystal's). So near a sharp resonance it can be far from the rate at that very frequency. Mass and bonds interfere, so their separate parts don't add up to the whole. A resonance here is a frequency at which one scattering channel's phase shift rises through an odd multiple of π/2, where that channel scatters as strongly as it can. It may be sharp or very broad, and is counted only if the shift goes on by at least 0.1π before it falls back. The shifts are found with the crystal's spectrum smoothed over about 0.2% of its highest frequency, so a resonance that needs a sharper feature of that spectrum, such as a flat band's edge, isn't counted. In 200 tests on coarser grids of frequencies and wavevectors, 96% gave the same result within 3%. In the others the lowest resonance moved by up to 60%, or was found on only one grid.", "The pure crystal was relaxed in each method, at 0 K and with no thermal expansion. HSE06's was relaxed in r²SCAN with the hybrid's change in the forces and stress added, as found in a supercell of 72 atoms.", "Its harmonic force constants come from moving each atom by ±0.02 Å, in r²SCAN in a supercell of 256 atoms. HSE06's and PBEsol's are those, plus the method's own difference from r²SCAN in 72 atoms. Each supercell has one k-point, away from Γ, and a cutoff of 420 eV. The dipoles' long-range part has VASP's Born charges in PBEsol, and the electronic permittivity in r²SCAN from our DFT code. It's multiplied by 1.02 in HSE06 and 0.92 in PBEsol, as fitted to their distant force constants.", "Its third- and fourth-order constants were fitted to the forces in small, randomly shaken supercells, in r²SCAN and in PBEsol. HSE06 has no fit of its own. It takes r²SCAN's, with the third order multiplied by 1.03, the ratio of the two methods' cubic forces in one shaken supercell.", "The conductivity is the lattice's alone, with three-phonon, four-phonon and natural isotope scattering, and is a mean over directions unless one is named. Relaxation times were summed over a mesh of 3,703 wavevectors, except in the three lowest branches, which our own script summed over 6,000 distinct ones that crowd towards Γ. There the three- and four-phonon rates are interpolated, with the three-phonon ones near Γ calculated on meshes two and four times as fine. For longer waves than were calculated, both are taken to fall as the square of the frequency. What the full solution of the Boltzmann equation adds to the relaxation times' result was taken from a mesh of 1,125 wavevectors, and the tunnelling between branches was added."], "known_error": "This method missed our pass mark against measurements at 300 K. For 11 impurities that give few free carriers, r²SCAN's added thermal resistivity is typically off by a factor of 1.6, either way, where the mark was 1.5. The worst three are off by 2.5 to 3, and the conductivity itself typically by 22%. Of 21 pairs of their samples that differ clearly, 15 are in the right order. A twelfth impurity gave no result. No interstitial is in that check. It's much worse for dopants that give free carriers. For five in Si, 3C-SiC and GaN, the measured added resistivity is typically four times r²SCAN's, and can be far more, probably because the carriers' own scattering is left out. So these values aren't those of a crystal with that many free carriers. The change in the force constants is cut off beyond the nearest atoms, in every method alike. Against r²SCAN's own forces for a frozen sound wave, on ten dopants, that put the bonds' part of the scattering off by about 10% in the middle of the acoustic band, and by a typical factor of 1.5 (2.7 at worst) at the lowest frequencies tested, either way. Against published calculations of 12 defects, r²SCAN's added resistivity is within 40% for nine. For three shallow dopants it's about two to four times smaller than theirs, which we haven't explained."}, "structure": {"host": {"sites_in_r²SCAN": [["Si", "2a", 0.0, 0.0, 0.0], ["Si", "2b", 0.3333, 0.6667, 0.25], ["C", "2a", 0.0, 0.0, 0.1874], ["C", "2b", 0.3333, 0.6667, 0.4381]], "starting_structure": "a calculated one from the Alexandria database"}, "the_guest's_place_in_r²SCAN_as_fractions_of_the_cell": [0.667, 0.334, 0.381], "nearby_atoms_in_r²SCAN_in_Å_from_the_guest_with_x_along_a_and_y_in_the_plane_of_a_and_b": [["P", 0.0, 0.0, 0.0], ["C", -1.49, 0.86, 0.58], ["C", 0.0, -1.72, 0.58], ["C", 1.49, 0.86, 0.58], ["Si", -1.57, 0.91, -1.47], ["Si", 0.0, -1.81, -1.47], ["Si", 1.57, 0.91, -1.47], ["Si", -1.69, -0.98, 1.34], ["Si", 1.69, -0.98, 1.34], ["Si", 0.0, 1.96, 1.34], ["C", -1.57, -0.91, -1.99], ["C", 1.57, -0.91, -2.0], ["C", 0.0, 1.82, -2.0]]}, "notes": {"on all the methods": ["These values are for this defect alone, spread at random, with no clusters or precipitates. The higher concentrations may be far more than the crystal can dissolve.", "A charged defect comes with free carriers or with other defects that balance its charge, and their own scattering is left out, as is any heat that carriers conduct. For a shallow dopant, the free carriers can scatter more than the dopant does.", "The charge's pull on the ions is included only within the supercell. In 16 tests in r²SCAN, carrying it on to 11 Å by Coulomb's law typically raised the added resistivity by about 10% (from −4 to +21%), so it's probably a little low here, unless other charges screen that pull. The rates at the lowest frequencies typically rose by half, and at most nearly threefold, while some others fell. In 56 more tests it moved the lowest resonance by over 10% in about a tenth, and at most by a factor of two.", "Spin–orbit coupling is left out.", "In r²SCAN, the added resistivity at 1e20 per cm³ changes by 2.2% without the finest mesh of wavevectors, by relaxation times, and by 1.2% if the second neighbours' own force constants come from the strain alone.", "In the small supercell, one k-point leaves a force of up to 0.13 eV/Å in r²SCAN on the structure that was relaxed with several. So the defect feels its periodic images strongly there, and the other methods' differences from r²SCAN are less sure.", "The pure crystal's own force constants and scattering rates were calculated once beforehand, in 392 core-hours, which the runs below leave out.", "VASP prints its BRMIX warning once in a charged cell's first, rough run, since that starts from neutral atoms' density. That one is harmless."], "on PBEsol": ["Force constants that should be equal differ from their mean by up to 0.77 eV/Å², or 3.1% of a host atom's stiffness, so they are rough."]}, "run_times": ["r²SCAN relaxation in VASP, 3 runs (73 to 257 atoms): 391 to 1,783 s each on 32 vCPUs (AMD EPYC, Intel Xeon).", "r²SCAN relaxation in VASP (73 atoms): 83 s on 16 vCPUs (Intel Xeon).", "r²SCAN force constants in VASP (73 atoms): 1,083 s on 16 vCPUs (AMD EPYC).", "the change in the force constants, and the supercell's stability, 4 runs: 1 to 3 s each on 4 vCPUs (AMD EPYC, Intel Xeon).", "r²SCAN force constants in VASP, 4 runs (257 atoms): 1,422 to 2,251 s each on 32 vCPUs (AMD EPYC, Intel Xeon).", "the T-matrix, and the Boltzmann equation in phono3py, 3 runs: 232 to 300 s each on 16 vCPUs (AMD EPYC, Intel Xeon).", "the scattering's phase shifts, for any resonances, 3 runs: 60 to 70 s each on 16 vCPUs (AMD EPYC).", "HSE06 relaxation in VASP (73 atoms): 260 s on 16 vCPUs (Intel Xeon).", "HSE06 force constants in VASP (73 atoms): 2,133 s on 16 vCPUs (AMD EPYC).", "PBEsol relaxation in VASP (73 atoms): 139 s on 16 vCPUs (Intel Xeon).", "PBEsol force constants in VASP (73 atoms): 509 s on 16 vCPUs (AMD EPYC)."]}